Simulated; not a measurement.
{"formula": "Rb2YNpSe4", "space_group": "P2/m", "property": "relaxed structure and formation energy", "method": {"name": "r²SCAN+rVV10", "program": "dft", "known_error": "On compounds of Pa to Cm in our tests, with or without rVV10, it missed over 50 measured formation enthalpies by 0.07 to 0.08 eV per atom and 147 volumes by 2.2% on average."}, "notes": ["A learned potential took the relaxation's first steps, and DFT finished it. No distortion of lower symmetry was looked for, except any that an order of spins or orbitals brings, so the crystal may be unstable against one.", "The values with spin–orbit coupling rest on a further run, with no atom moved and the spins started along c. All the others leave it out. With Pa to Cm we haven't tested the coupling's effect on the formation energy against measurement, and it can differ much between functionals and between programs.", "The hull is built from a list of measured and predicted phases of these elements, in the same method. Most of those were relaxed by a learned potential and then loosely by DFT, which in a few left the potential's cell as it was.", "In our tests the cohesive energies of 22 transition metals missed by 0.4 eV per atom on average, and a compound carries its elements' errors in proportion.", "In our tests the cohesive energies of Th to Cm missed by up to 1 eV per atom.", "A label such as Rb1 counts that element's sites, in the structure's order.", "The formation energy is relative to bcc Rb, hcp Y (ferromagnetic in r²SCAN+rVV10, unlike the real metal; the moments lower that metal by about 40 meV per Y atom), α-Np and trigonal Se.", "Our list of phases has no other structure of this formula, so none was compared.", "A partly filled 5f shell has several states in r²SCAN, and a calculation can end in one that is up to 0.1 eV per atom above the lowest, with another gap and another ranking of the magnetic orders.", "The moments on neptunium are the spins alone, without the orbital moment, which opposes the spin and is usually as large or larger. The real moments on neptunium, and their order, may be quite different, or they may vanish.", "Neptunium has no stable isotope, so this crystal is radioactive.", "With spin–orbit coupling a gap in r²SCAN+rVV10 is usually too narrow, so it needn't be nearer the real one than the gap without.", "r²SCAN+rVV10 can choose the wrong magnetic order, or give one to a crystal that really has none."], "caution": "Some of these results are doubtful; see the notes after them.", "values": {"formation_energy_eV_per_atom": -1.916, "energy_above_hull_meV_per_atom": 3, "cohesive_energy_eV_per_atom": 4.63, "band_gap_eV": 0.73, "gap_is_direct": true, "least_direct_gap_eV": 0.73, "density_g_per_cm3": 5.42, "volume_Å3_per_atom": 31.11, "magnetic_order": "ferromagnetic", "kind_of_order_is_decided_in_this_method": false, "net_moment_μB_per_formula_unit": 4.0, "formation_energy_with_spin_orbit_eV_per_atom": -1.889, "band_gap_with_spin_orbit_eV": 0.51, "dimensions_of_bonding": 3, "is_polar": false, "nearest_neighbours_Å": {"Y–Se": 2.89, "Np–Se": 2.95, "Rb–Se": 3.4}, "neighbours": {"Rb1": "6 Se at 3.40 Å [RbSe₆ octahedron, angles 76 to 104°]", "Rb2": "6 Se (4 at 3.44 and 2 at 3.45 Å) [RbSe₆ octahedron, angles 77 to 103°]", "Y": "6 Se (2 at 2.89 and 4 at 2.90 Å) [YSe₆ octahedron, angles 85 to 95°]", "Np": "6 Se (4 at 2.95 and 2 at 2.96 Å) [NpSe₆ octahedron, angles 85 to 95°]", "Se1": "2 Y at 2.90 Å, 1 Np at 2.96 Å and 3 Rb (1 at 3.40 and 2 at 3.44 Å)", "Se2": "1 Y at 2.89 Å, 2 Np at 2.95 Å and 3 Rb (2 at 3.40 and 1 at 3.45 Å)"}, "lowest_mixture_of_other_formulas": [{"formula": "RbNpSe2", "space_group": "R-3m", "share_of_atoms": 0.5, "formation_energy_eV_per_atom": -1.794, "structure_is_from": "Alexandria"}, {"formula": "RbYSe2", "space_group": "R-3m", "share_of_atoms": 0.5, "formation_energy_eV_per_atom": -2.043, "structure_is_by_analogy": true}], "energy_above_that_mixture_meV_per_atom": 3}, "structure": {"cell": {"a": 7.388, "b": 4.264, "c": 8.277, "beta": 107.35}, "sites": [["Rb", "1a", 0, 0, 0], ["Rb", "1e", 0.5, 0.5, 0], ["Y", "1f", 0, 0.5, 0.5], ["Np", "1g", 0.5, 0, 0.5], ["Se", "2m", 0.2272, 0, 0.6989], ["Se", "2n", 0.2605, 0.5, 0.2992]], "relaxed_in": "r²SCAN+rVV10", "before_relaxation": {"source": "a calculated one from the Alexandria database", "space_group": "P2/m", "cell": {"a": 7.432, "b": 4.281, "c": 8.36, "beta": 107.24}, "sites": [["Rb", "1a", 0, 0, 0], ["Rb", "1e", 0.5, 0.5, 0], ["Y", "1f", 0, 0.5, 0.5], ["Np", "1g", 0.5, 0, 0.5], ["Se", "2m", 0.2284, 0, 0.6964], ["Se", "2n", 0.2657, 0.5, 0.3045]]}}, "notes_on_the_results": {"notes": ["Another state ties with parallel spins, which are shown by convention.", "Through its 6 Se, Y shares edges with 2 Y and 4 Np. Through its 6 Se, Np shares edges with 4 Y and 2 Np. That count leaves out Rb.", "The magnetic order is undecided, since the lowest states are too close to rank with confidence.", "The gap depends on the order: in r²SCAN+rVV10 and on the same k-points, another state, with opposed spins and no net moment, has a gap that is 0.36 eV wider.", "The band gap is direct, at Γ. Both edges of the gap belong to the majority spin. r²SCAN puts the filled 5f levels of neptunium too high and the empty ones too low, so the real gap may be much wider than r²SCAN's.", "Spin–orbit coupling changes the gap by at most a third, and on average narrows the direct gaps by under a third of the least one, so the bands are taken not to be inverted by it.", "A run with spin–orbit coupling can settle in several states, so it was started both afresh and from the saved density of a run without the coupling. The start from the density gives the values with the coupling, since it ended 173 meV per Np atom below the fresh start, which had a gap of 0.16 eV. These starts can't rule out a still lower state. Each run that read the density was on the DFT code, and its time includes a repeat of the run that saved it."]}, "run_times": {"relaxation_and_ground_state": ["The learned potential PET-OMat, first guess at the structure, which DFT may not use (8 atoms): 8 s on 4 vCPUs (AMD EPYC).", "r²SCAN+rVV10 single point, 4 runs (8 atoms, spin-polarised): from 59 s (80 k-points, light settings) to 3.2 min (36 k-points) on 4 vCPUs (Intel Xeon), summing to 6.3 min.", "r²SCAN+rVV10 single point, 16 runs (spin-polarised): from 14 s (16 atoms, 40 k-points, light settings) to 2.2 min (16 atoms, 120 k-points) on 16 vCPUs, summing to 16 min.", "r²SCAN+rVV10 single point (32 atoms, 60 k-points, spin-polarised): 49 min on 32 vCPUs (Intel Xeon).", "r²SCAN+rVV10 relaxation (8 atoms, 80 k-points, spin-polarised, 6 steps): 2.9 min on 16 vCPUs (Intel Xeon).", "r²SCAN+rVV10 single point, with its SCF unconverged (32 atoms, 60 k-points, spin-polarised): 36 min on 16 vCPUs (Intel Xeon).", "r²SCAN+rVV10 single point with band energies, 2 runs (8 atoms, 240 k-points, spin-polarised): 75 s (bands at 164 k-points) and 2.1 min (bands at 21 k-points) on 16 vCPUs.", "r²SCAN+rVV10 single point with band energies (8 atoms, 50 k-points, bands at 16 k-points, spin-polarised): 2.5 min on 4 vCPUs (Intel Xeon).", "r²SCAN+rVV10+SOC single point with band energies, 2 runs (8 atoms, 50 k-points): 7.5 min (bands at 16 k-points) and 7.9 min (with a search for the band edges over many further k-points) on 16 vCPUs (Intel Xeon).", "r²SCAN+rVV10+SOC single point with band energies, 2 runs (8 atoms, 50 k-points): 10 min (bands at 16 k-points) and 36 min (with a search for the band edges over many further k-points) on 4 vCPUs (Intel Xeon).", "Together these used 49 vCPU-hours."]}}